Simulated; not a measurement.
{"material": "amorphous SiO₂/largely crystalline HfO₂ with an oxide layer of 75% Be and 25% Sc", "family": "dipole layers between amorphous silica and largely crystalline hafnia", "design": {"dopant": "Sc", "codopant": "Be", "share": 75}, "added_cations_1e14_per_cm2": {"Be": 5.44, "Sc": 1.81}, "method": "Learned potentials made this structure. NEP89 quenched the two films, and PET-MAD relaxed them, and then, with every mass set to 25 u, melted the middle of the stack at 5000 K, held it at 3200 K for 4.5 ps, cooled it to 1400 K in 9 ps and then to 100 K, and relaxed it. r²SCAN at 500 eV (PAW, Γ point, dipole correction) then relaxed it for up to 12 steps, towards 0.12 eV/Å. Atoms tagged 0 stayed where the potentials put them, and those tagged 2 moved as one body. The undoped stacks' and crystalline oxides' values were calculated beforehand in the DFT code, with the same PAW files. A threshold shift is the vacuum step of a blank, which is the same stack with a layer of HfO₂, less this stack's.", "check_against_measurements": "This method missed its check: for six elements, differences between mean shifts were 0.32 V off, where 0.25 was allowed and predicting no change gives 0.44. That supports a large change's direction, and not its size. The other quantities are unchecked. No measured shift was compared for Be. Measured with Sc alone, in other stacks: −0.05 V for a whole film of its oxide, with fixed charge taken out (Adachi et al., ECS Transactions 11(4), 157, 2007).", "limits": "There is no silicon channel, gate metal or fixed charge, and the layer was put at the interface by hand. The potentials have no explicit long-range electrostatics. PET-MAD's energies favour large dipoles more than r²SCAN's do, so it probably exaggerates differences between layers. The slab's free faces can set its gap. The melt's height is fixed by an assumed volume for each oxide, which the added thickness mostly repeats.", "note": "This is one small glass. Its step scatters from glass to glass by 0.6 to 1.2 V, depending on the layer, so only the mean of many is a prediction. A state's shares are as the DFT code divides it among the atoms, and another division would give other shares.", "zero_of_the_shifts": "The blank only adds HfO₂ to HfO₂, which should shift nothing, yet its vacuum step lies 0.26 ± 0.05 V from that of the stack with no layer, for an unknown cause. So the zero of these shifts is unsure by about that much, and those from the blank were mostly more negative than the measured ones.", "threshold_shift_of_all_cells_V": {"mean": 0.051, "standard_error": 0.065, "cells": 128, "mean_from_the_stack_with_no_layer": 0.316}, "r2SCAN": {"vacuum_step_hafnia_less_silica_eV": -1.848, "slab_gap_eV": 4.452, "highest_filled_state_shares": {"O": 0.95, "Si": 0.03, "Hf": 0.01, "Be": 0.02, "Sc": 0.0}, "lowest_empty_state_shares": {"O": 0.37, "Si": 0.01, "Hf": 0.61, "Be": 0.0, "Sc": 0.0}, "threshold_shift_V": 0.479, "largest_force_left_eV_per_angstrom": 0.093, "dopants": {"Be": {"effective_coordination_number": 2.85, "oxygen_bond_angstrom": 1.546, "share_of_its_oxygens_on_Si": 0.69, "share_of_its_oxygens_on_Hf": 0.44}, "Sc": {"effective_coordination_number": 4.44, "oxygen_bond_angstrom": 2.055, "share_of_its_oxygens_on_Si": 0.5, "share_of_its_oxygens_on_Hf": 0.62}}, "Si_O_Si_bridges": 38, "oxygens_on_one_Si": 20, "O_O_bonds": 0}, "structure_from_the_learned_potentials": {"cell_angstrom": [10.5, 10.5, 28.0], "elements": "O O Si O O O O Si Si O O Si O O O Si O O Si Si Si O O Si O O O Si O O Si Si O O O O O Si Si O O O Si Si O O Si O O Si O O O O O O O O O Si O Si Si O O O O Si Si O O Si Hf O O O Hf Hf O O O Hf O Hf O Hf Hf O O Hf Hf O O O O Hf O O O O Hf Hf O Hf Hf O O O O O O O O O Hf Hf Hf Hf O O O O O Hf O O Hf O O O O Hf O O O Hf Hf O O O Hf O O O Be O O Be Sc O O Be Be O O Be Be Sc O O O", "tags": "10001011101011000110110111110011001110110101000100010101111001010000100011221212111121222222212221121212211211221112122212211111111212221122122111111111111111111", "positions_angstrom": [[9.358, 2.024, 10.979], [0.514, 7.755, 8.068], [7.578, 5.099, 6.106], [5.448, 2.96, 7.461], [0.224, 10.259, 10.971], [6.96, 9.418, 5.889], [8.948, 0.354, 16.516], [7.185, 1.177, 13.769], [3.458, 0.049, 9.453], [1.35, 4.02, 5.522], [0.728, 1.945, 15.806], [0.034, 3.964, 6.506], [1.101, 1.857, 9.649], [6.816, 8.704, 14.762], [3.249, 5.728, 5.752], [6.077, 6.374, 8.36], [7.47, 6.648, 5.533], [9.76, 5.982, 9.678], [10.28, 1.083, 10.063], [3.808, 7.034, 6.516], [3.887, 3.814, 11.383], [5.748, 0.763, 13.203], [5.039, 7.69, 5.688], [6.231, 5.153, 17.441], [8.972, 4.499, 11.792], [4.793, 9.705, 9.694], [7.294, 9.063, 10.112], [4.185, 5.556, 13.857], [6.71, 7.757, 7.793], [0.316, 5.029, 7.698], [6.334, 10.3, 9.698], [6.29, 7.577, 13.726], [4.504, 6.445, 7.89], [2.979, 3.756, 7.593], [0.409, 6.314, 12.08], [6.449, 1.081, 10.595], [7.474, 2.41, 12.637], [4.164, 3.02, 8.418], [9.018, 2.945, 12.224], [7.302, 6.288, 13.824], [4.05, 3.232, 5.27], [1.789, 6.385, 9.761], [5.555, 2.891, 5.854], [1.579, 9.972, 11.837], [9.461, 0.794, 8.7], [3.743, 1.508, 8.826], [9.966, 0.881, 7.171], [6.176, 8.062, 12.192], [0.534, 10.145, 6.858], [2.902, 4.169, 6.002], [2.411, 9.718, 8.598], [6.308, 6.518, 9.966], [6.595, 4.036, 5.342], [7.081, 1.915, 15.223], [0.008, 2.388, 6.894], [8.425, 7.089, 11.486], [4.868, 2.729, 12.144], [2.76, 0.344, 10.954], [1.806, 8.341, 12.001], [0.559, 6.25, 8.709], [9.084, 4.483, 5.941], [7.047, 7.67, 10.883], [1.488, 8.949, 7.512], [4.407, 3.864, 9.821], [8.576, 0.774, 6.361], [6.12, 1.372, 5.679], [6.996, 5.216, 7.642], [7.029, 0.372, 6.615], [9.514, 5.931, 11.26], [2.605, 8.134, 6.626], [6.599, 0.377, 8.24], [6.583, 7.89, 6.169], [9.247, 2.498, 15.375], [2.753, 5.72, 14.64], [6.488, 5.544, 22.722], [1.569, 0.296, 20.916], [2.041, 5.676, 16.72], [2.68, 9.042, 21.198], [0.798, 6.869, 17.786], [9.346, 3.794, 20.718], [8.634, 5.644, 18.984], [8.817, 5.965, 15.403], [8.46, 0.226, 13.852], [8.88, 3.657, 18.548], [4.046, 2.046, 22.687], [0.983, 7.274, 13.972], [0.094, 0.292, 22.304], [4.099, 0.296, 20.722], [9.295, 2.045, 22.678], [2.683, 2.045, 21.207], [7.93, 5.543, 21.194], [9.293, 5.548, 22.674], [6.49, 9.038, 22.723], [4.725, 4.532, 16.965], [1.237, 2.044, 22.73], [5.345, 0.29, 22.307], [4.097, 3.792, 20.723], [4.821, 1.974, 17.648], [9.553, 4.07, 16.661], [6.816, 3.791, 20.916], [4.061, 0.281, 18.504], [5.343, 7.29, 22.301], [9.561, 7.741, 14.175], [5.344, 3.792, 22.308], [7.932, 2.042, 21.2], [2.447, 3.162, 11.51], [3.014, 5.528, 18.986], [1.566, 3.794, 20.917], [10.405, 2.168, 18.286], [3.284, 7.295, 17.007], [9.344, 7.292, 20.711], [6.816, 0.292, 20.913], [2.067, 3.729, 17.286], [8.15, 4.185, 14.625], [9.288, 0.367, 18.539], [0.091, 3.793, 22.306], [8.63, 9.236, 15.253], [2.68, 5.545, 21.201], [1.236, 5.546, 22.724], [9.348, 0.297, 20.716], [8.255, 9.093, 19.074], [4.094, 7.291, 20.717], [6.489, 2.04, 22.727], [3.694, 3.629, 18.59], [5.838, 6.075, 18.689], [8.025, 1.892, 19.125], [1.777, 8.764, 17.301], [2.809, 0.002, 16.882], [0.422, 5.897, 15.351], [2.817, 1.932, 19.163], [5.297, 9.228, 18.343], [0.091, 7.293, 22.298], [0.178, 9.353, 18.314], [1.563, 7.294, 20.906], [4.046, 9.041, 22.673], [7.93, 9.042, 21.193], [4.435, 7.484, 18.678], [2.855, 9.003, 19.079], [6.814, 7.292, 20.905], [1.238, 9.04, 22.723], [9.459, 7.511, 18.58], [9.295, 9.044, 22.668], [4.045, 5.546, 22.678], [7.011, 3.765, 17.696], [2.114, 1.976, 10.706], [3.949, 5.205, 12.261], [9.918, 2.648, 13.524], [0.947, 2.598, 17.218], [2.181, 0.81, 15.051], [4.804, 7.042, 14.072], [1.688, 0.166, 13.269], [6.825, 4.855, 14.206], [4.569, 1.783, 13.356], [6.991, 5.961, 16.311], [1.388, 8.708, 15.292], [1.507, 7.009, 11.102], [6.138, 1.867, 11.769], [5.319, 2.788, 15.911], [8.87, 7.709, 16.658], [5.321, 4.454, 14.375], [3.874, 1.917, 14.712]]}, "structure_after_r2SCAN": {"cell_angstrom": [10.5, 10.5, 28.0], "elements": "O O Si O O O O Si Si O O Si O O O Si O O Si Si Si O O Si O O O Si O O Si Si O O O O O Si Si O O O Si Si O O Si O O Si O O O O O O O O O Si O Si Si O O O O Si Si O O Si Hf O O O Hf Hf O O O Hf O Hf O Hf Hf O O Hf Hf O O O O Hf O O O O Hf Hf O Hf Hf O O O O O O O O O Hf Hf Hf Hf O O O O O Hf O O Hf O O O O Hf O O O Hf Hf O O O Hf O O O Be O O Be Sc O O Be Be O O Be Be Sc O O O", "tags": "10001011101011000110110111110011001110110101000100010101111001010000100011221212111121222222212221121212211211221112122212211111111212221122122111111111111111111", "positions_angstrom": [[9.301, 2.007, 10.988], [0.514, 7.755, 8.068], [7.578, 5.099, 6.106], [5.448, 2.96, 7.461], [0.2, 10.27, 10.962], [6.96, 9.418, 5.889], [8.812, 0.396, 16.484], [7.075, 1.178, 13.742], [3.452, 0.051, 9.451], [1.35, 4.02, 5.522], [0.606, 1.982, 15.81], [0.034, 3.964, 6.506], [1.056, 1.872, 9.633], [6.695, 8.699, 14.742], [3.249, 5.728, 5.752], [6.077, 6.374, 8.36], [7.47, 6.648, 5.533], [9.74, 5.992, 9.665], [10.248, 1.095, 10.066], [3.808, 7.034, 6.516], [3.823, 3.827, 11.366], [5.645, 0.755, 13.174], [5.039, 7.69, 5.688], [6.047, 5.19, 17.396], [8.924, 4.495, 11.773], [4.778, 9.693, 9.679], [7.271, 9.071, 10.124], [4.077, 5.549, 13.854], [6.71, 7.757, 7.793], [0.316, 5.029, 7.698], [6.311, 10.305, 9.696], [6.178, 7.57, 13.703], [4.504, 6.445, 7.89], [2.979, 3.756, 7.593], [0.34, 6.348, 12.075], [6.377, 1.092, 10.588], [7.381, 2.414, 12.617], [4.164, 3.02, 8.418], [8.932, 2.939, 12.217], [7.182, 6.274, 13.796], [4.05, 3.232, 5.27], [1.768, 6.386, 9.782], [5.555, 2.891, 5.854], [1.555, 9.99, 11.819], [9.461, 0.794, 8.7], [3.743, 1.508, 8.826], [9.966, 0.881, 7.171], [6.096, 8.056, 12.17], [0.534, 10.145, 6.858], [2.902, 4.169, 6.002], [2.411, 9.718, 8.598], [6.281, 6.514, 9.966], [6.595, 4.036, 5.342], [6.959, 1.91, 15.198], [0.008, 2.388, 6.894], [8.373, 7.082, 11.48], [4.758, 2.713, 12.14], [2.74, 0.358, 10.941], [1.761, 8.363, 11.998], [0.559, 6.25, 8.709], [9.084, 4.483, 5.941], [7.001, 7.674, 10.882], [1.488, 8.949, 7.512], [4.398, 3.862, 9.82], [8.576, 0.774, 6.361], [6.12, 1.372, 5.679], [6.996, 5.216, 7.642], [7.029, 0.372, 6.615], [9.463, 5.931, 11.239], [2.605, 8.134, 6.626], [6.599, 0.377, 8.24], [6.583, 7.89, 6.169], [9.125, 2.514, 15.374], [2.654, 5.695, 14.648], [6.314, 5.602, 22.7], [1.395, 0.354, 20.894], [1.886, 5.718, 16.688], [2.506, 9.101, 21.176], [0.618, 6.919, 17.748], [9.172, 3.852, 20.696], [8.449, 5.701, 18.962], [8.678, 5.969, 15.395], [8.344, 0.219, 13.814], [8.698, 3.722, 18.517], [3.872, 2.104, 22.664], [0.827, 7.345, 13.945], [-0.08, 0.35, 22.281], [3.925, 0.354, 20.7], [9.121, 2.103, 22.656], [2.509, 2.103, 21.185], [7.756, 5.601, 21.172], [9.119, 5.606, 22.652], [6.316, 9.097, 22.701], [4.547, 4.556, 16.932], [1.063, 2.102, 22.708], [5.171, 0.348, 22.285], [3.923, 3.851, 20.701], [4.659, 2.009, 17.65], [9.409, 4.147, 16.644], [6.642, 3.849, 20.893], [3.885, 0.327, 18.491], [5.17, 7.349, 22.279], [9.414, 7.777, 14.132], [5.17, 3.85, 22.286], [7.758, 2.101, 21.178], [2.372, 3.2, 11.449], [2.843, 5.585, 18.964], [1.393, 3.852, 20.895], [10.221, 2.227, 18.25], [3.101, 7.356, 16.973], [9.17, 7.35, 20.689], [6.642, 0.35, 20.891], [1.892, 3.781, 17.286], [8.029, 4.181, 14.612], [9.104, 0.421, 18.514], [-0.082, 3.851, 22.284], [8.501, 9.253, 15.23], [2.506, 5.603, 21.178], [1.062, 5.604, 22.702], [9.174, 0.355, 20.694], [8.076, 9.151, 19.044], [3.92, 7.349, 20.694], [6.315, 2.098, 22.705], [3.522, 3.679, 18.567], [5.644, 6.107, 18.646], [7.853, 1.951, 19.1], [1.593, 8.814, 17.281], [2.645, 0.041, 16.876], [0.297, 5.962, 15.308], [2.64, 1.985, 19.139], [5.11, 9.269, 18.329], [-0.083, 7.351, 22.276], [0.003, 9.408, 18.312], [1.389, 7.352, 20.884], [3.872, 9.099, 22.651], [7.756, 9.1, 21.17], [4.25, 7.529, 18.652], [2.672, 9.047, 19.06], [6.64, 7.351, 20.883], [1.064, 9.098, 22.701], [9.291, 7.569, 18.556], [9.122, 9.102, 22.646], [3.871, 5.604, 22.656], [6.83, 3.796, 17.652], [2.092, 1.994, 10.654], [3.877, 5.209, 12.254], [9.805, 2.639, 13.536], [0.799, 2.642, 17.214], [2.062, 0.844, 15.048], [4.692, 7.038, 14.052], [1.646, 0.208, 13.238], [6.708, 4.844, 14.183], [4.455, 1.752, 13.345], [6.838, 5.977, 16.276], [1.181, 8.803, 15.275], [1.47, 7.019, 11.116], [6.033, 1.86, 11.764], [5.206, 2.797, 15.908], [8.708, 7.723, 16.633], [5.213, 4.447, 14.37], [3.781, 1.902, 14.711]]}, "run_times": ["melt and quench of 2 cells with the learned potential PET-MAD, 64 runs (161 atoms): 1,920 to 4,810 s each on 4 vCPUs (AMD EPYC, Intel Xeon).", "r²SCAN relaxation, 128 runs (161 atoms): 111 to 1,269 s each on 16 vCPUs (AMD EPYC, Intel Xeon).", "HSE06 single point, 4 runs (161 atoms): 605 to 812 s each on 16 vCPUs (AMD EPYC, Intel Xeon)."]}